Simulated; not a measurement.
{"formula": "Hf5C4N", "space_group": "Immm", "property": "relaxed structure and formation energy", "method": {"name": "r²SCAN", "program": "dft", "known_error": "On alloys and other crystals with few anions or none in our tests, it missed measured formation enthalpies by 0.05 eV per atom and volumes by 1.5% on average. Its competing phases and elements may have used any of our builds. Put on one zero, their energies agreed within 0.13 meV per atom in nine of ten, but about one magnetic run in fifty ended in another state."}, "notes": ["A learned potential took the relaxation's first steps, and DFT finished it. No distortion of lower symmetry was looked for, except any that an order of spins or orbitals brings, so the crystal may be unstable against one.", "The values with spin–orbit coupling rest on a further run, with no atom moved. All the others leave it out.", "The hull is built from a list of measured and predicted phases of these elements, in the same method. Most of those were relaxed by a learned potential and then loosely by DFT, which in a few left the potential's cell as it was.", "In our tests the cohesive energies of 22 transition metals missed by 0.4 eV per atom on average, and a compound carries its elements' errors in proportion.", "The states at the Fermi level are averaged over about 0.1 eV.", "A label such as Hf1 counts that element's sites, in the structure's order.", "The formation energy is relative to hcp Hf, graphite and N₂ molecules.", "Our list of phases has no other structure of this formula, so none was compared."], "structure": {"cell": {"a": 3.268, "b": 4.615, "c": 16.346}, "sites": [["Hf", "2a", 0, 0, 0], ["Hf", "4i", 0, 0, 0.2], ["Hf", "4i", 0, 0, 0.3982], ["C", "4j", 0.5, 0, 0.0986], ["C", "4j", 0.5, 0, 0.3018], ["N", "2d", 0.5, 0, 0.5]], "relaxed_in": "r²SCAN", "before_relaxation": {"source": "a calculated one from the Alexandria database", "space_group": "Immm", "cell": {"a": 3.277, "b": 4.621, "c": 16.391}, "sites": [["Hf", "2a", 0, 0, 0], ["Hf", "4i", 0, 0, 0.1999], ["Hf", "4i", 0, 0, 0.3984], ["C", "4j", 0.5, 0, 0.0988], ["C", "4j", 0.5, 0, 0.3019], ["N", "2d", 0.5, 0, 0.5]]}}, "values": {"formation_energy_eV_per_atom": -1.302, "energy_above_hull_meV_per_atom": 0, "cohesive_energy_eV_per_atom": 8.01, "band_gap_eV": 0.0, "states_at_fermi_level_per_eV_per_atom": 0.14, "unenhanced_sommerfeld_coefficient_mJ_per_K2_per_mol_of_atoms": 0.33, "density_g_per_cm3": 12.86, "volume_Å3_per_atom": 12.33, "magnetic_order": "none", "formation_energy_with_spin_orbit_eV_per_atom": -1.301, "band_gap_with_spin_orbit_eV": 0.0, "states_at_fermi_level_with_spin_orbit_per_eV_per_atom": 0.14, "dimensions_of_bonding": 3, "is_polar": false, "nearest_neighbours_Å": {"Hf–C": 2.27, "Hf–N": 2.31}, "neighbours": {"Hf1": "4 C at 2.30 Å, 2 N at 2.31 Å and 12 Hf (4 at 3.27 and 8 at 3.28 Å) [HfC₄N₂ octahedron]", "Hf2": "6 C (2 at 2.31 and 4 at 2.33 Å) and 12 Hf (1 at 3.24, 4 at 3.25 and 7 at 3.27 Å) [HfC₆ octahedron]", "Hf3": "4 C (2 at 2.27 and 2 at 2.31 Å), 2 N at 2.33 Å and 12 Hf at 3.24 to 3.33 Å [HfC₄N₂ octahedron]", "C1": "6 Hf (2 at 2.30, 2 at 2.31 and 2 at 2.33 Å)", "C2": "6 Hf (2 at 2.27, 2 at 2.31 and 2 at 2.33 Å)", "N": "6 Hf (2 at 2.31 and 4 at 2.33 Å)"}, "lowest_mixture_of_other_formulas": [{"formula": "Hf6C5N", "space_group": "C2/m", "share_of_atoms": 0.8, "formation_energy_eV_per_atom": -1.268, "structure_is_from": "Alexandria"}, {"formula": "Hf3C2N", "space_group": "Immm", "share_of_atoms": 0.2, "formation_energy_eV_per_atom": -1.428, "structure_is_from": "Alexandria"}], "energy_above_that_mixture_meV_per_atom": -2}, "notes_on_the_results": {"notes": ["Through their 4 C and 2 N, Hf1 and Hf3 each share edges with 12 Hf, and corners with 6 Hf (Hf–N/C–Hf 177 to 180°). Through its 6 C, Hf2 shares edges with 12 Hf, and corners with 6 Hf (Hf–C–Hf 178 to 179°).", "The relaxed crystal is itself among the listed phases, one from Alexandria.", "No lower state came from starting with parallel spins."]}, "run_times": {"relaxation_and_ground_state": ["The learned potential PET-MAD, first guess at the structure, which DFT may not use (10 atoms): 11 s on 4 vCPUs (Intel Xeon).", "r²SCAN single point, 5 runs (10 atoms): from 11 s (336 k-points, light settings) to 21 s (675 k-points) on 4 vCPUs (AMD EPYC), summing to 81 s.", "r²SCAN relaxation, 2 runs (10 atoms): 11 s (336 k-points, 5 steps) and 12 s (675 k-points, 4 steps) on 16 vCPUs (AMD EPYC).", "r²SCAN single point with band energies (10 atoms, 400 k-points, bands at 286 k-points): 11 s on 16 vCPUs (AMD EPYC).", "r²SCAN single point with density of states (10 atoms, 200 k-points, 1,600-point k-mesh for the density of states): 9 s on 16 vCPUs (AMD EPYC).", "r²SCAN+SOC single point with density of states (10 atoms, 200 k-points, 1,600-point k-mesh for the density of states): 37 s on 16 vCPUs (AMD EPYC).", "Together these used 27 vCPU-minutes."]}}